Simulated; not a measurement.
{"formula": "TlAgScCl6", "space_group": "C2", "property": "band gap", "method": {"name": "HSE06, without phonons or spin–orbit coupling, but for the values that name the coupling", "program": "dft", "known_error": "We have no test on such magnets, and in our tests on 44 magnetic insulators of 3d metals HSE06 missed the measured gap by 0.7 eV on average."}, "notes": ["Whether the gap is direct is judged in the zone of the magnetic cell, which is twice as large as the crystal's primitive cell and folds its bands.", "That is with the moments along c, and is only an estimate, since a magnet's band edges may be other states in the two methods.", "The remaining notes are on the crystal's structure and ground state.", "r²SCAN+rVV10 can choose the wrong magnetic order, or give one to a crystal that really has none."], "structure": {"cell": {"a": 6.924, "b": 11.032, "c": 6.635, "beta": 94.51}, "sites": [["Tl", "2a", 0, 0, 0], ["Ag", "2b", 0, 0.3217, 0.5], ["Sc", "2b", 0, 0.6652, 0.5], ["Cl", "4c", 0.1228, 0.4882, 0.7231], ["Cl", "4c", 0.1681, 0.7993, 0.7431], ["Cl", "4c", 0.2002, 0.1665, 0.6932]], "relaxed_in": "r²SCAN+rVV10", "starting_structure": "a calculated one from the Alexandria database"}, "values": {"band_gap_eV": 1.11, "gap_type": "indirect", "least_direct_gap_eV": 1.18, "band_gap_with_spin_orbit_eV": 1.1, "sizes_of_the_largest_moments_within_atomic_spheres_μB": {"Ag": 0.4, "Cl": 0.13}}, "ground_state": {"method": "r²SCAN+rVV10", "program": "dft", "energy_above_hull_meV_per_atom": 64, "band_gap_eV": 0.45, "band_gap_with_spin_orbit_eV": 0.44, "magnetic_order": "antiferromagnetic"}, "notes_on_the_results": {"notes": ["The gap with spin–orbit coupling is HSE06's, less the 0.01 eV that the coupling takes from the gap in r²SCAN+rVV10 on this structure.", "The coupling changes the ground state's gap by at most a third, and on average narrows its direct gaps by under a third of the least one, so the bands are taken not to be inverted by it."]}, "run_times": {"this_property": ["HSE06 single point with band energies (18 atoms, 18 k-points, bands at 9 k-points, spin-polarised): 1.9 min on 16 vCPUs (Intel Xeon)."]}}